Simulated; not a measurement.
{"formula": "FeSb2F12", "space_group": "P-1", "property": "electric field gradients and quadrupole couplings", "method": {"name": "r²SCAN+U+rVV10 (U = 2.5 eV on Fe)", "program": "dft", "known_error": "In our tests on 74 crystals, none a known magnet or with a U, 83 quadrupole couplings lay typically 10% from the measured ones, but small ones can be far off, and in four salts with nearly degenerate d orbitals Fe's Mössbauer splittings were mostly 1.6 to 3 times too large."}, "notes": ["The gradients are for atoms at rest. Vzz is the tensor's principal value of largest size. A coupling is the size of eQVzz/h, for the isotope's tabulated quadrupole moment Q (Stone, IAEA, INDC(NDS)-0833, 2021). A site's number counts its element's sites in the structure's order.", "Spin–orbit coupling is left out, which can move the gradients at and beside Sb. In our tests it moved some heavy elements' by next to nothing, and Bi's in Bi₂Se₃ by over half.", "The gradients are those of the magnetic state, whose order, uneven filling of the orbitals or slight distortion can give a site a gradient or an asymmetry that the structure's symmetry forbids. Where it makes a site's atoms differ, the largest is given. An NQR line leaves out the hyperfine field of that order, which would split it.", "The remaining notes are on the crystal's structure and ground state.", "In our tests on five chlorides and bromides, the gap in r²SCAN with a U was up to 1.5 eV too narrow. We have tested no fluoride, whose gap may be several eV too narrow.", "r²SCAN+U+rVV10 can choose the wrong magnetic order, or give one to a crystal that really has none."], "caution": "The crystal's structure or ground state is in some doubt; see the notes after the results.", "values": {"sites": {"Fe": {"Vzz_1e21_V_per_m2": 20.3, "asymmetry": 0.1}, "Sb": {"Vzz_1e21_V_per_m2": 5.04, "asymmetry": 0.26, "Vzz_axis": "at 62° to its shortest bond (to F)", "isotope": "121Sb", "quadrupole_coupling_size_MHz": 66.1, "highest_NQR_line_MHz": 19.6}, "F1": {"Vzz_1e21_V_per_m2": 18.2, "asymmetry": 0.02}, "F2": {"Vzz_1e21_V_per_m2": 15.3, "asymmetry": 0.18}, "F3": {"Vzz_1e21_V_per_m2": 16.2, "asymmetry": 0.12}, "F4": {"Vzz_1e21_V_per_m2": 14.5, "asymmetry": 0.22}, "F5": {"Vzz_1e21_V_per_m2": 17.3, "asymmetry": 0.03}, "F6": {"Vzz_1e21_V_per_m2": 17.2, "asymmetry": 0.02}}}, "structure": {"cell": {"a": 4.954, "b": 5.42, "c": 8.497, "alpha": 74.9, "beta": 90.57, "gamma": 63.67}, "sites": [["Fe", "1a", 0, 0, 0], ["Sb", "2i", 0.2622, 0.5118, 0.7313], ["F", "2i", 0.0329, 0.2579, 0.4511], ["F", "2i", 0.0056, 0.728, 0.8706], ["F", "2i", 0.0637, 0.2715, 0.7947], ["F", "2i", 0.4665, 0.7392, 0.0618], ["F", "2i", 0.464, 0.7404, 0.3708], ["F", "2i", 0.4546, 0.7427, 0.7151]], "relaxed_in": "r²SCAN+U+rVV10 (U = 2.5 eV on Fe)", "starting_structure": "a guess, made by putting other elements into another crystal's structure, and relaxing or resizing it with learned potentials"}, "ground_state": {"method": "r²SCAN+U+rVV10", "program": "dft", "energy_above_hull_meV_per_atom": 0, "magnetic_order": "antiferromagnetic"}, "notes_on_the_results": {"notes": ["By Löwdin's projections, Sb's p orbital along the axis of Vzz holds 0.48 electrons, and the two across it 0.49 each on average. These counts move charge from anions to cations, so they compare only between sites with like neighbours, and to about 0.03 electron. In our tests an imbalance of under 0.2 electron followed the gradient poorly.", "The remaining notes are on the crystal's structure and ground state.", "The electrons with a U may settle in several states, and this is the lowest that a search found in this cell."]}, "run_times": {"this_property": ["r²SCAN+U+rVV10 single point with electric field gradients (30 atoms, 128 k-points, spin-polarised): 1.7 min on 16 vCPUs (AMD EPYC).", "r²SCAN+U+rVV10 single point (30 atoms, 128 k-points, spin-polarised): 1.7 min on 16 vCPUs (AMD EPYC).", "Together these used 55 vCPU-minutes."]}}